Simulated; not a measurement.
{"formula": "Zr5Pb3Sn", "space_group": "P6_3/mcm", "property": "electric field gradients and quadrupole couplings", "method": {"name": "r²SCAN", "program": "dft", "known_error": "In our tests on 74 crystals, 83 quadrupole couplings of various elements lay typically 10% from the measured ones, and within 25% four times in five, though small ones can be far off."}, "notes": ["The gradients are for atoms at rest. Vzz is the tensor's principal value of largest size. A coupling is the size of eQVzz/h, for the isotope's tabulated quadrupole moment Q (Stone, IAEA, INDC(NDS)-0833, 2021). A site's number counts its element's sites in the structure's order.", "Spin–orbit coupling is left out, which can move the gradients at and beside Pb and Sn. In our tests it moved some heavy elements' by next to nothing, and Bi's in Bi₂Se₃ by over half.", "We haven't compared a gradient at Pb with measurement, so the known error doesn't cover it."], "caution": "Some of these results are doubtful; see the notes after them.", "values": {"sites": {"Zr1": {"Vzz_1e21_V_per_m2": -0.74, "asymmetry": 0.0, "Vzz_axis": "along c (towards a neighbouring Zr)", "isotope": "91Zr", "quadrupole_coupling_size_MHz": 3.14, "highest_NQR_line_MHz": 0.942}, "Zr2": {"Vzz_1e21_V_per_m2": 1.65, "asymmetry": 0.93, "Vzz_axis": "along c", "isotope": "91Zr", "quadrupole_coupling_size_MHz": 7.03, "highest_NQR_line_MHz": 1.88}, "Pb": {"Vzz_1e21_V_per_m2": -14.3, "asymmetry": 0.83}, "Sn": {"Vzz_1e21_V_per_m2": 17.8, "asymmetry": 0.0}}}, "structure": {"cell": {"a": 8.925, "c": 6.017}, "sites": [["Zr", "4d", "1/3", "2/3", 0], ["Zr", "6g", 0.2776, 0, 0.25], ["Pb", "6g", 0.6134, 0, 0.25], ["Sn", "2b", 0, 0, 0]], "relaxed_in": "r²SCAN", "starting_structure": "a calculated one from the Materials Project"}, "ground_state": {"method": "r²SCAN", "program": "dft", "energy_above_hull_meV_per_atom": 0, "magnetic_order": "none"}, "notes_on_the_results": {"notes": ["At Zr1, a coarser mesh of k-points changes the gradient by 6%.", "At Pb and Sn, a coarser mesh of k-points may change the gradient by up to a quarter, or by 0.04 × 10²¹ V/m² where it is small.", "Where the asymmetry is near 1, Vzz's sign and axis say little."]}, "run_times": {"this_property": ["r²SCAN single point with electric field gradients, 2 runs (18 atoms): 14 s (539 k-points) and 14 s (288 k-points) on 16 vCPUs (AMD EPYC)."]}}